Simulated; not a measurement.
{"formula": "Pa2N3Cl", "space_group": "C2/m", "property": "spin–orbit splittings at the band edges", "method": {"name": "r²SCAN with spin–orbit coupling", "program": "dft", "known_error": "In our tests on 11 semiconductors with no atom heavier than tellurium, r²SCAN's split-off energies were typically 5% under the measured ones (in Carrier and Wei, arXiv:cond-mat/0403409), while its gaps are usually too narrow, and its spin splittings have had only one test against measurement (Sakano et al., arXiv:1205.3005)."}, "notes": ["The bands, and so the gap, were made self-consistent with spin–orbit coupling, with no atom moved.", "The crystal has an inversion, which with time reversal keeps every level twofold, so no band's spins are split.", "Coordinates of k are in the reciprocal axes of the conventional cell.", "The remaining notes are on the crystal's structure and ground state.", "Few compounds of Pa have been made, so a missing competing phase is likelier than usual.", "The gap in r²SCAN+rVV10 is typically 20 to 30% too narrow, by our tests."], "caution": "The crystal's structure or ground state is in some doubt; see the notes after the results.", "values": {"r²SCAN_gap_without_the_coupling_eV": 2.23, "r²SCAN_gap_with_the_coupling_eV": 2.12, "valence_top_at": "near k = (0, 0.31, 0)", "conduction_bottom_at": "near k = (0.08, 0, 0.21)", "valence_spin_splitting_meV": 0, "valence_spin_splitting_coefficient_α_eV_Å": 0, "conduction_spin_splitting_meV": 0, "conduction_spin_splitting_coefficient_α_eV_Å": 0}, "structure": {"cell": {"a": 16.311, "b": 3.851, "c": 6.604, "beta": 92.27}, "sites": [["Pa", "4i", 0.159, 0, 0.4258], ["Pa", "4i", 0.3393, 0, 0.114], ["N", "4i", 0.12, 0, 0.7372], ["N", "4i", 0.2014, 0, 0.1042], ["N", "4i", 0.3009, 0, 0.4491], ["Cl", "4i", 0.4542, 0, 0.7671]], "relaxed_in": "r²SCAN+rVV10", "starting_structure": "a guess, made by putting other elements into another crystal's structure, and relaxing or resizing it with learned potentials"}, "ground_state": {"method": "r²SCAN+rVV10", "program": "dft", "energy_above_hull_meV_per_atom": 0, "magnetic_order": "none"}, "notes_on_the_results": {"notes": ["Without the coupling, neither edge is a threefold level that lies clear of the other bands, so no split-off energy is given.", "The remaining notes are on the crystal's structure and ground state.", "The crystal's strongest bonds, judged by their lengths, formed layers before its relaxation, and now form a three-dimensional network."]}, "run_times": {"this_property": ["r²SCAN single point, 2 runs (12 atoms): 24 s (48 k-points) and 27 s (200 k-points) on 4 vCPUs (Intel Xeon).", "r²SCAN single point with band energies (12 atoms, 48 k-points, bands at 101 k-points): 11 s on 16 vCPUs (Intel Xeon).", "r²SCAN single point with band energies (12 atoms, 48 k-points, bands at 60 k-points): 22 s on 4 vCPUs (Intel Xeon).", "r²SCAN+SOC single point with band energies (12 atoms, 48 k-points, with a search for the band edges over many further k-points): 22 s on 16 vCPUs (Intel Xeon).", "Together these used 14 vCPU-minutes."]}}